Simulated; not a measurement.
{"formula": "KLiSiP2", "space_group": "C2/m", "property": "refractive index and optical absorption", "method": {"name": "r²SCAN by independent particles, moved to HSE06's gap, without excitons, local fields, phonons or spin–orbit coupling", "program": "dft", "known_error": "In our tests on 54 crystals with direct gaps over 1.2 eV, it missed the refractive index measured below the gap by 3% on average, while Abbe numbers were about a quarter too high, and absorption near the edge was often only half the measured."}, "notes": ["The onsets share the error of HSE06's gap. In our tests on 150 semiconductors to which it gave 1 to 4 eV, HSE06 missed the measured gap by 0.3 eV on average, and was up to about 1 eV too narrow in ionic ones.", "Coordinates of k are in the reciprocal axes of the conventional cell."], "caution": "Some of these results are doubtful; see the notes after them.", "structure": {"cell": {"a": 12.873, "b": 3.761, "c": 9.256, "beta": 99.44}, "sites": [["K", "4i", 0.1476, 0, 0.1562], ["Li", "4i", 0.1925, 0, 0.5697], ["Si", "4i", 0.4435, 0, 0.3441], ["P", "4i", 0.1127, 0, 0.7961], ["P", "4i", 0.385, 0, 0.5635]], "relaxed_in": "r²SCAN", "starting_structure": "a calculated one from the Alexandria database"}, "values": {"refractive_index_at_long_wavelengths": 2.52, "electronic_permittivity": 6.35, "refractive_index_at_589_nm": 2.64, "refractive_index_at_589_nm_by_polarisation": {"along b": 2.58, "at 36° from a": 2.58, "at 45° from c": 2.75}, "birefringence_at_long_wavelengths": 0.237, "birefringence_at_589_nm": 0.175, "abbe_number": null, "onset_of_direct_absorption_at_1_per_μm_eV": 1.47, "onset_above_band_gap_eV": 0.34, "onset_of_direct_absorption_at_10_per_μm_eV": 2.97, "direct_absorption_at_589_nm_per_μm": 1.1, "efficiency_of_an_ideal_solar_cell_0.5_μm_thick_by_direct_absorption_percent": 19.9}, "ground_state": {"method": "r²SCAN", "program": "dft", "energy_above_hull_meV_per_atom": 51, "magnetic_order": "none"}, "notes_on_the_results": {"notes": ["Every transition is moved up by 0.45 eV, which makes the least direct gap 1.21 eV, as in HSE06. The band gap in HSE06 is 1.13 eV, and without phonons nothing is absorbed between the two.", "The transition across r²SCAN's least direct gap, at a point near k = (0.93, 0, −0.23), is forbidden or nearly so: its Kane energy 2|p|²/m is under 0.01 eV. No transition at that point up to 3.0 eV higher has a mean Kane energy of 1 eV.", "Some polarisation reaches 1 per μm at 1.36 eV, and at 2.66 eV all of them do, a spread of 1.31 eV. The first polarisation lies along b and the last at 38° from a, 90° apart. In between, the strongest absorption falls back to 1.1 per μm, at 2.40 eV.", "Up to 8 eV, the mean ε₂, smoothed by 0.1 eV, has peaks of 0.74 at 1.9 eV, 12 at 4.9 eV and 10 at 6.3 eV.", "Light of 589 nm lies above the direct gap, so the index there is the real part of a complex one, which we haven't tested and which can change fast with the wavelength. The mean index rises by 0.2192 from 656 to 486 nm, for an Abbe number of 7.5, which doesn't count, since the crystal absorbs at or near those wavelengths.", "Sunlight (AM1.5G) offers 43.3 mA/cm² above the band gap of 1.13 eV, of which a film 500 nm thick on a mirror, with no reflection at its front, absorbs 26.2 by direct transitions. With only the radiative loss of a perfect absorber with that gap, a film's efficiency would be 19.9%.", "The remaining notes are on the crystal's structure and ground state.", "At its size, the gap in r²SCAN is typically 20 to 40% too narrow, by our tests, and can be under half the real one."]}, "run_times": {"this_property": ["HSE06 single point with band energies (10 atoms, 96 k-points, bands at 4 k-points): 16 s on 16 vCPUs (Intel Xeon).", "r²SCAN single point with independent-particle optics (10 atoms, 144 k-points, 68 bands, k·p interpolation between the k-points): 57 s on 4 vCPUs (Intel Xeon).", "r²SCAN single point with independent-particle optics (10 atoms, 144 k-points, 1 k-point for the optics, 15 empty bands): 21 s on 4 vCPUs (Intel Xeon).", "Together these used 9.5 vCPU-minutes."]}}